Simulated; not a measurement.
{"formula": "NiVTe", "space_group": "P-3m1", "property": "orbital make-up of the electronic states", "method": {"name": "r²SCAN+rVV10, with Löwdin's projections of the states", "program": "our DFT code", "known_error": "In our tests on 61 crystals, our DFT code and VASP agreed within 0.05 eV on a centre and 1 point on a share nine times in ten, but another choice of orbitals often changes a share by 10 to 60% of itself, and typically moves a centre by 0.1 eV, or by 0.3 for an early metal's d and 0.7 for a metal's p."}, "notes": ["Our DFT code projects the states on free atoms' orbitals, made orthogonal by Löwdin's method, and our own script averages over energy, so counts and shares are approximate.", "A shell's centre is the mean energy of the middle 80% of its filled states, over all its element's atoms, and its marks are the means around their 10% and 90% points. Its count includes its share of the bonds, so a formally empty shell has one too.", "Energies are from the Fermi level, and states are counted down to −12 eV, or −17 for V 3d, Te 5s and Te 5p. A shell may have gaps between its marks, so its centre is a mean and needn't be a level. Weight in a distant band can pull a mark far out, and the centre too.", "Densities of states are of both spins, and are converged to about 5%, except beside narrow peaks and in dips. Those at the Fermi level are averaged over about 0.1 eV, so beside a steep edge they take in its tail.", "The rest of the states lies in shells that aren't named, such as most elements' outer s, or in no orbital, as between the atoms. Most metals' empty p shells aren't projected on, so their neighbours' counts and shares take in part of that weight.", "These states are calculated without spin–orbit coupling, which would split Te 5p.", "The remaining notes are on the crystal's structure and ground state.", "r²SCAN+rVV10 can give a metal moments that are too large, or that the real one lacks, and can choose the wrong order."], "structure": {"cell": {"a": 4.072, "c": 7.752}, "sites": [["Ni", "2c", 0, 0, 0.1574], ["V", "2d", "1/3", "2/3", 0.0634], ["Te", "2d", "1/3", "2/3", 0.7054]], "relaxed_in": "r²SCAN+rVV10", "starting_structure": "a calculated one from the Alexandria database"}, "values": {"filled_shells": {"Ni 3d": {"electrons_per_atom": 8.9, "centre_eV": -2.43, "lower_mark_eV": -4.0, "upper_mark_eV": -0.9}, "V 3d": {"electrons_per_atom": 4.0, "centre_eV": -2.22, "lower_mark_eV": -4.9, "upper_mark_eV": -0.4}, "Te 5s": {"electrons_per_atom": 1.8, "centre_eV": -12.42, "lower_mark_eV": -13.2, "upper_mark_eV": -7.6}, "Te 5p": {"electrons_per_atom": 4.4, "centre_eV": -4.31, "lower_mark_eV": -6.3, "upper_mark_eV": -1.6}}, "states_at_the_fermi_level_per_eV_per_atom": 0.74, "mean_states_per_eV_per_atom_in_ranges_from_the_fermi_level": {"−1.5 to 0 eV": 0.83, "−0.3 to 0 eV": 0.71, "0 to 0.3 eV": 0.85, "0 to 1.5 eV": 0.95}, "shares_at_the_fermi_level_percent": {"V 3d": 52, "Ni 3d": 33, "Te 5p": 11, "the rest": 4}, "states_at_the_fermi_level_per_eV_per_atom_of_its_element": {"Ni 3d": 0.73, "V 3d": 1.16, "Te 5s": 0.006, "Te 5p": 0.23}}, "ground_state": {"method": "r²SCAN+rVV10", "program": "our DFT code", "energy_above_hull_meV_per_atom": 157, "magnetic_order": "ferrimagnetic", "kind_of_order_is_decided_in_this_method": false}, "notes_on_the_results": {"notes": ["Within 1.5 eV of the Fermi level the density of states, per eV and atom and averaged over about 0.1 eV, is highest (1.56) at +0.85 eV. Within 1.5 eV of the Fermi level it is lowest (0.13) at +0.55 eV."]}, "run_times": {"this_property": ["Our DFT code, r²SCAN+rVV10 single point with density of states (6 atoms, 500 k-points, 3,249-point k-mesh for the density of states, spin-polarised): 92 s on 16 vCPUs (Intel Xeon)."]}}